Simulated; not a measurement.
{"formula": "La11Rh4Ag9", "space_group": "Cmmm", "property": "Bader charges", "method": {"name": "r²SCAN, with Bader's analysis of the density", "program": "our DFT code", "known_error": "In our tests on over 100 crystals, our DFT code's and VASP's mean charges of an element differed by 0.01 e in the median, and by about 0.3 e at most, in perchlorates, where our DFT code's match a calculation with all the electrons."}, "notes": ["Sites are numbered by element in the order of the structure's list, and are given only where an element's atoms differ by 0.05 e or more.", "A Bader charge is not an oxidation state: in a salt it's usually smaller, and in an alloy it also counts how the atoms share the space.", "Our own script averages the atoms' charges, and gives any maximum of the density on a bond between two like atoms of a non-metal or metalloid to those atoms.", "Electrons between the atoms, as in an electride, count as an atom's unless the density has a maximum there."], "values": {"mean_charges_e": {"La": 1.32, "Rh": -1.32, "Ag": -1.02}, "charges_of_unlike_sites_e": {"La1": 1.35, "La2": 1.39, "La3": 1.27, "La4": 1.4, "La5": 1.26, "Ag1": -0.72, "Ag2": -1.05, "Ag3": -1.07}, "mean_basin_volumes_Å3": {"La": 23.7, "Rh": 23.9, "Ag": 28.7}}, "structure": {"cell": {"a": 14.647, "b": 21.985, "c": 3.82}, "sites": [["La", "2a", 0, 0, 0], ["La", "4g", 0.3062, 0, 0], ["La", "4i", 0, 0.1686, 0], ["La", "4i", 0, 0.3711, 0], ["La", "8p", 0.2451, 0.1674, 0], ["Rh", "8q", 0.153, 0.3995, 0.5], ["Ag", "2c", 0.5, 0, 0.5], ["Ag", "8q", 0.1034, 0.2648, 0.5], ["Ag", "8q", 0.1419, 0.0698, 0.5]], "relaxed_in": "r²SCAN", "starting_structure": "a calculated one from the Alexandria database"}, "ground_state": {"method": "r²SCAN", "program": "our DFT code", "energy_above_hull_meV_per_atom": 28, "magnetic_order": "none"}, "run_times": {"this_property": ["Our DFT code, r²SCAN single point with Bader charges (24 atoms, 168 k-points): 70 s on 16 vCPUs (Intel Xeon)."]}}